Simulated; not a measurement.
{"formula": "Ag2VI3O11", "space_group": "Pbca", "property": "a calculation that gave no result", "of": "the gap in a hybrid made for molecules, with unscreened exchange at long range", "method": {"name": "a long-range corrected hybrid, starting from the crystal as relaxed in r²SCAN+rVV10", "program": "The DFT code for the ground state", "settings": {"hybrid": "CAM-B3LYP"}, "in_general": "CAM-B3LYP (Yanai et al., 2004) and LC-ωPBE (Vydrov and Scuseria, 2006) lack a crystal's screening. Spin–orbit coupling and zero-point motion are left out. Allowing for those, in our tests CAM-B3LYP's gaps were 1 to 3 eV too wide in semiconductors and main-group oxides, and LC-ωPBE's 4 to 5, reaching 5 and 7 with partly filled d shells. CAM-B3LYP was within about 1 eV in alkali halides and alkaline-earth fluorides. The DFT code gives the levels and the moments. Our own scripts find the band edges, taking levels between the k-mesh's points from a like hybrid of shorter range."}, "notes": ["Its times may leave out other runs that it had begun."], "structure": {"cell": {"a": 7.051, "b": 34.616, "c": 7.718}, "sites": [["Ag", "8c", 0.0482, 0.0821, 0.2363], ["Ag", "8c", 0.0458, 0.2387, 0.7816], ["V", "8c", 0.0406, 0.5819, 0.7823], ["I", "8c", 0.19, 0.6831, 0.0537], ["I", "8c", 0.1995, 0.6492, 0.5356], ["I", "8c", 0.2477, 0.0063, 0.0188], ["O", "8c", 0.0177, 0.121, 0.8743], ["O", "8c", 0.051, 0.6887, 0.4674], ["O", "8c", 0.0535, 0.5299, 0.8982], ["O", "8c", 0.0547, 0.038, 0.9518], ["O", "8c", 0.0704, 0.1865, 0.4116], ["O", "8c", 0.0814, 0.6066, 0.9556], ["O", "8c", 0.1834, 0.69, 0.8193], ["O", "8c", 0.2001, 0.6215, 0.3343], ["O", "8c", 0.2154, 0.5314, 0.2254], ["O", "8c", 0.2288, 0.7333, 0.1075], ["O", "8c", 0.2339, 0.0748, 0.6925]], "relaxed_in": "r²SCAN+rVV10", "starting_structure": "a measured one from the Crystallography Open Database"}, "notes_on_the_results": {"notes": ["For this cell, the quick way to the hybrid's levels needs more memory than its run had here, and the other way might outlast the hours that it's given."]}, "run_times": {"this_calculation": ["The DFT code, check of an input that wasn't run, unfinished: 12 s on 32 vCPUs (AMD EPYC)."]}}